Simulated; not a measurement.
{"formula": "SrWO4", "space_group": "I4_1/a", "property": "point defect", "of": {"defect": "interstitial W"}, "method": {"name": "r²SCAN supercell at one k-point, searched from several starting structures in PBEsol, relaxed in VASP, given its energies by single points in our DFT code, corrected for its size, and set against HSE06's band edges", "program": "VASP 6.6.1 for the supercells' structures, with our DFT code for their energies, our DFT code for the band edges and the permittivity, and pydefect 0.10.1 for the correction", "known_error": "This sort of defect wasn't checked systematically, but donors' levels deeper than 0.1 eV were 0.4 eV from measured ones on average, and anion vacancies' 0.6 eV; formation energies were 0.5 eV off for Schottky and Frenkel pairs, nearly all in halides, and a like calculation of neutral oxygen vacancies was 0.8 eV off. All those tests but the oxygen vacancies' had VASP's energies for the supercells, and not our DFT code's. The cells weren't relaxed again in our DFT code, which would usually change the energies only slightly. A capture's relaxation and emission peak are more sensitive to that."}, "notes": ["Charges from +6 to 0 were calculated, in a supercell of 60 atoms whose images lie 10.5 Å apart. There, at one k-point, VASP relaxed 15 defect structures with PBEsol, and then, with r²SCAN, the best at each charge that the defect held. A relaxation stops, often at its first step in the second functional, once it is predicted to gain under 4 meV more in the first or 8 meV in the second, and that gain is counted. One that runs out of steps may have up to 50 meV left. The size correction (after Kumagai and Oba) uses a static permittivity of 7.6 to 9.2 by axis.", "The remaining notes are on the crystal's structure and ground state.", "In a wide-gap oxide of Ti, V, Nb, Ta, Mo or W, the gap in r²SCAN is typically 0 to 15% below the measured edge of absorption, by our tests."], "caution": "Some of these results are doubtful; see the notes after them.", "values": {"host_band_gap_eV": 6.05, "stable_charges": [4, 3, 2, 1, 0], "further_charges_may_be_stable": true, "transition_levels": [{"charges": "+4/+3", "above_valence_band_eV": 2.0, "below_conduction_band_eV": 4.05}, {"charges": "+3/+2", "above_valence_band_eV": 2.58, "below_conduction_band_eV": 3.47}, {"charges": "+2/+1", "above_valence_band_eV": 3.6, "below_conduction_band_eV": 2.44}, {"charges": "+1/0", "above_valence_band_eV": 4.23, "below_conduction_band_eV": 1.82}], "formation_energy_with_fermi_level_at_valence_band_top_eV": {"+4": null, "+3": -5.23, "+2": -2.65, "+1": 0.96, "0": 5.18}, "formation_energy_with_fermi_level_in_mid_gap_eV": 3.4, "growth_for_these_energies": {"favours_the_defect": "most", "chemical_potentials_from_elements_at_0_K_eV": {"W": 0.0}, "in_equilibrium_with": ["elemental W"]}, "opposite_growth": {"chemical_potentials_from_elements_at_0_K_eV": {"W": -7.66}, "in_equilibrium_with": ["O₂ gas at 1000 K and 1 bar", "solid Sr₇W₄O₁₉ from the Materials Project"], "adds_to_formation_energy_eV": 7.66}, "unpaired_electrons": {"+4": 0, "+3": 1, "+2": 0, "+1": 1, "0": 0}, "capture_of_a_carrier": {"charge_before": 3, "captures": "electron", "zero_phonon_line_eV": 3.47, "relaxation_energy_eV": 0.95, "mean_phonon_energy_meV": 48, "huang_rhys_factor": 19.6, "classical_barrier_to_nonradiative_capture_eV": 1.68, "emission_peak_if_radiative_eV": 2.52, "emission_width_at_300_K_eV": 0.59}}, "structure": {"origin_choice": 2, "cell": {"a": 5.431, "c": 11.936}, "sites": [["Sr", "4a", 0, 0.25, 0.125], ["W", "4b", 0, 0.25, 0.625], ["O", "16f", 0.1411, 0.015, 0.7076]], "relaxed_in": "r²SCAN", "starting_structure": "a calculated one from the Materials Project"}, "ground_state": {"method": "r²SCAN", "program": "our DFT code", "energy_above_hull_meV_per_atom": 0, "magnetic_order": "none"}, "notes_on_the_results": {"notes": ["Aligned by the mean electrostatic potential, HSE06's valence-band top lies 0.72 eV below r²SCAN's, and its conduction-band bottom 0.44 eV above r²SCAN's, whose gap is 4.89 eV with the supercell's settings. These values leave out spin–orbit coupling, which narrows the ground state's gap by 0.05 eV. Unless it is said below, a deep level stays put while those edges move, so its depth changes by that edge's shift.", "The formation energies and levels are from single points in our DFT code with r²SCAN, at the same k-point, on the structures that VASP relaxed: the perfect cell's and the defect's at charges of +6, +5, +4, +3, +2, +1 and 0. The elements' energies are our DFT code's too, as the chemical potentials are. The structures, the spins, the orbitals that decide which states count and the relaxation that follows a capture are VASP's. So are r²SCAN's own gap and band edges above, and the energy by which the perfect crystal traps a carrier, which therefore compares only roughly with the energies here.", "At a charge of +4, it has 6 O at 1.96 to 2.07 Å, and 3 O atoms have moved 0.5 to 0.7 Å towards it. At a charge of +3, with one unpaired electron and 69% of the atoms' spin on one W, it has 6 O at 1.95 to 2.13 Å. At a charge of +2, it has 6 O at 1.96 to 2.24 Å. At a charge of +6, it has 6 O at 1.86 to 1.97 Å, and 6 O atoms have moved 0.7 to 0.8 Å off their sites. At a charge of +1, with one unpaired electron and 65% of the atoms' spin on one W, it has 6 O at 2.05 to 2.18 Å.", "At a charge of +3 the defect can capture an electron from the conduction-band bottom, which frees 3.47 eV. The atoms then move, by 4.0 amu^½ Å in mass-weighted distance, and give 0.95 eV to phonons, so the emission peaks at 2.52 eV. Of that relaxation, 0.33 eV is the correction for the cell's size, mostly for the ions' polarisation beyond it. The motion and its forces are only those within the cell. By the forces that set off that motion, the phonons' mean energy is 48 meV, and so the Huang–Rhys factor is 20. That makes the band 0.50 eV wide at half its height in the cold, and 0.59 eV at 300 K. The two states' parabolas cross 1.7 eV up, which is the classical barrier to capture without light. Any error in HSE06's gap passes into these energies. Stiff modes rule the phonons' mean energy, so the Huang–Rhys factor is a lower bound. The electron is taken from its band's edge, though by this method it first traps itself in this crystal, by 0.86 eV, which would lower the zero-phonon line by as much. In our tests in GaN, this method's emission peaks were 0.15 to 0.9 eV too low.", "At a charge of +6 at least one starting structure didn't settle, or rearranged the whole cell, and is left out. Where W has a partly filled d or f shell, its levels are less sure, since r²SCAN misplaces such a shell. No run was made at a negative charge, since the search stops where PBEsol shows no level of the defect's own for more electrons, so such a state isn't ruled out. At a charge of +6 the correction for the cell's size is 8.6 eV. It takes the charge as a point, and hasn't been tested here at so high a charge, so what rests on that state is less sure than usual.", "At a charge of +6, but for the move of the valence-band top to HSE06's, holes are bound hardly more deeply than in the perfect crystal, if at all, and may lie on the host. So that charge isn't counted. Whether a charge more positive than +4 is stable isn't known, since that turns on an energy that this method can't give.", "O₂ is taken as no richer than at 1000 K and 1 bar, and all else is at 0 K. With the Fermi level near enough to the valence-band top its energy is below zero, so it would form until it had pushed the Fermi level back.", "The size correction reaches 4.2 eV, so the energy at a charge of +4 and +3 is less sure. Its structure at a charge of 0 isn't described here, and may differ by bonds that are broken or made. Each charge's spin was chosen in PBEsol, at a k-point that splits degenerate levels, so a higher one may be the true one. Only a few of its possible places were calculated, so a lower one may have been missed. Only the nearest neighbours are listed, so longer bonds may be left out. In such a compound of W, HSE06's gap may be too wide as well as too narrow, and the levels' depths err with it. The edges' error also passes into the formation energies of charged states, and of those with a shallow or localised carrier.", "At one or more charges, the potentials at the distant atoms, on which the correction for the supercell's size is aligned, disagree among themselves. So that correction is unusually uncertain there, and the values that it's likeliest to spoil aren't given."]}, "run_times": {"this_property": ["Our DFT code, r²SCAN single point, 9 runs: from 4 s (12 atoms, 75 k-points) to 2.8 min (61 atoms, 1 k-point, spin-polarised, charged cell) on 4 vCPUs, summing to 12 min.", "Our DFT code, HSE06 single point with band energies (12 atoms, 32 k-points, bands at 1 k-point): 25 s on 16 vCPUs (AMD EPYC).", "Our DFT code, r²SCAN single point with band energies (12 atoms, 128 k-points, bands at 4 k-points): 10 s on 4 vCPUs (Intel Xeon).", "Our DFT code, r²SCAN DFPT Γ-point phonons, permittivity and Born charges with their ground state (12 atoms, 75 k-points): 3.2 min on 16 vCPUs (AMD EPYC).", "pydefect, finite-size charge corrections, 22 runs: 2 to 3 s each on 4 vCPUs (AMD EPYC), summing to 50 s.", "Its runs, timed or not, include those on the perfect crystal, and any on an element, but not those behind its hull of competing phases."]}}